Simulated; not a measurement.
{"material": "amorphous SiO₂/largely crystalline HfO₂ with an oxide layer of 75% Pb and 25% Sm", "family": "dipole layers between amorphous silica and largely crystalline hafnia", "design": {"dopant": "Pb", "codopant": "Sm", "share": 25}, "added_cations_1e14_per_cm2": {"Pb": 5.44, "Sm": 1.81}, "method": "Learned potentials made this structure. NEP89 quenched the two films, and PET-MAD relaxed them, and then, with every mass set to 25 u, melted the middle of the stack at 5000 K, held it at 3200 K for 4.5 ps, cooled it to 1400 K in 9 ps and then to 100 K, and relaxed it. r²SCAN in our DFT code at 500 eV (PAW, Γ point, dipole correction) then relaxed it for up to 12 steps, towards 0.12 eV/Å. Atoms tagged 0 stayed where the potentials put them, and those tagged 2 moved as one body. The undoped stacks' and crystalline oxides' values were calculated beforehand in our DFT code, with the same PAW files. A threshold shift is the vacuum step of a blank, which is the same stack with a layer of HfO₂, less this stack's. The learned potential is poor for open 4f shells, so it melted Y in place of Sm, and only the DFT relaxation tells the two apart. There Sm is trivalent, with its 4f electrons held in the core, so their levels are left out of the gap.", "check_against_measurements": "This method missed its check: for six elements, differences between mean shifts were 0.32 V off, where 0.25 was allowed and predicting no change gives 0.44. That supports a large change's direction, and not its size. The other quantities are unchecked. No measured shift was compared for Pb. No measured shift was compared for Sm.", "limits": "There is no silicon channel, gate metal or fixed charge, and the layer was put at the interface by hand. The potentials have no explicit long-range electrostatics. PET-MAD's energies favour large dipoles more than r²SCAN's do, so it probably exaggerates differences between layers. The slab's free faces can set its gap. The melt's height is fixed by an assumed volume for each oxide, which the added thickness mostly repeats.", "note": "This is one small glass. Its step scatters from glass to glass by 0.6 to 1.2 V, depending on the layer, so only the mean of many is a prediction. A state's shares are as our DFT code divides it among the atoms, and another division would give other shares.", "caution": "Some of these results are doubtful; see the notes after them.", "zero_of_the_shifts": "The blank only adds HfO₂ to HfO₂, which should shift nothing, yet its vacuum step lies 0.26 ± 0.05 V from that of the stack with no layer, for an unknown cause. So the zero of these shifts is unsure by about that much, and those from the blank were mostly more negative than the measured ones.", "threshold_shift_of_all_cells_V": {"mean": -0.701, "standard_error": 0.072, "cells": 126, "mean_from_the_stack_with_no_layer": -0.436}, "r2SCAN": {"vacuum_step_hafnia_less_silica_eV": -0.531, "slab_gap_eV": 3.706, "highest_filled_state_shares": {"O": 0.73, "Si": 0.01, "Hf": 0.02, "Sm": 0.0, "Pb": 0.24}, "lowest_empty_state_shares": {"O": 0.37, "Si": 0.03, "Hf": 0.03, "Sm": 0.01, "Pb": 0.57}, "threshold_shift_V": -0.485, "largest_force_left_eV_per_angstrom": 1.586, "dopants": {"Pb": {"effective_coordination_number": 3.5, "oxygen_bond_angstrom": 2.354, "share_of_its_oxygens_on_Si": 0.37, "share_of_its_oxygens_on_Hf": 0.68}, "Sm": {"effective_coordination_number": 6.23, "oxygen_bond_angstrom": 2.369, "share_of_its_oxygens_on_Si": 0.42, "share_of_its_oxygens_on_Hf": 0.67}}, "Si_O_Si_bridges": 42, "oxygens_on_one_Si": 12, "O_O_bonds": 0}, "structure_from_the_learned_potentials": {"cell_angstrom": [10.5, 10.5, 30.0], "elements": "O Si O O O Si Si Si Si O O Si O O O O Si O O O O O O Si O Si O O O O O Si O O O O Si O O Si O O Si O Si Si O O O Si Si Si Si O Si Si O Si O O O Si Si O O O O O O O O O O Hf O O O Hf Hf Hf O O O Hf O O O O Hf Hf Hf Hf O Hf Hf O O O O O Hf Hf O O O Hf Hf Hf O O O O O O O Hf O O O O O O O Hf O O Hf Hf Hf O O Hf O O O O Hf O O O O O O Hf O Sm Pb Pb Pb O Pb O Pb O O O O O Sm O Pb", "tags": "10011101111111000001100011010111011110101011100001010001110100000111000122221112212121111111212211222121222122221112111221121212211122112211221211111111111111111", "positions_angstrom": [[6.458, 0.524, 11.772], [4.524, 10.298, 6.017], [1.972, 4.996, 6.563], [3.187, 10.384, 9.989], [1.659, 5.224, 10.751], [2.3, 1.923, 12.092], [3.104, 3.962, 7.133], [2.234, 7.613, 13.181], [6.862, 9.952, 10.629], [0.964, 8.979, 10.027], [2.296, 8.539, 14.46], [8.963, 7.891, 19.822], [1.393, 0.599, 11.634], [7.53, 4.086, 11.057], [4.598, 0.019, 7.655], [3.506, 0.895, 5.353], [0.924, 6.164, 7.028], [7.426, 4.479, 6.41], [9.435, 8.549, 8.727], [0.869, 6.777, 12.86], [8.244, 0.03, 9.92], [1.912, 10.171, 6.958], [0.801, 6.593, 8.597], [9.848, 1.529, 6.361], [5.625, 9.628, 20.836], [6.996, 7.015, 11.42], [3.828, 8.836, 5.792], [6.254, 1.94, 14.091], [4.62, 3.964, 6.466], [1.555, 2.808, 13.246], [4.195, 4.954, 11.03], [0.085, 7.736, 9.489], [3.237, 8.404, 8.311], [7.941, 4.142, 13.738], [5.605, 6.722, 12.186], [3.324, 6.421, 13.203], [2.023, 9.777, 10.922], [7.57, 10.186, 7.61], [8.093, 6.33, 12.384], [2.565, 8.672, 6.837], [8.715, 1.464, 12.908], [9.697, 3.078, 6.767], [8.358, 4.733, 12.321], [7.345, 8.572, 11.34], [4.498, 5.576, 12.499], [2.15, 1.126, 6.236], [9.974, 0.565, 7.674], [9.91, 5.659, 6.644], [6.497, 2.114, 6.997], [2.938, 4.347, 10.222], [7.138, 0.727, 6.426], [7.185, 0.934, 13.22], [8.919, 4.444, 7.116], [8.658, 4.427, 8.734], [4.135, 9.626, 8.939], [7.295, 4.76, 9.583], [5.566, 9.461, 9.738], [0.432, 5.818, 11.617], [6.092, 4.233, 8.612], [2.634, 8.661, 11.936], [2.488, 2.455, 7.132], [8.942, 10.105, 8.492], [6.124, 3.7, 7.069], [1.508, 7.546, 6.354], [8.492, 1.073, 5.581], [7.029, 6.333, 9.93], [7.441, 10.056, 14.052], [10.051, 6.845, 10.709], [3.309, 4.565, 8.598], [6.03, 0.002, 5.481], [0.724, 1.404, 5.504], [2.66, 2.816, 10.746], [3.641, 2.73, 22.829], [5.391, 3.847, 23.11], [0.144, 5.257, 22.628], [5.384, 5.218, 24.579], [0.023, 4.053, 18.797], [7.351, 0.269, 20.521], [7.08, 5.408, 20.482], [7.144, 1.264, 24.22], [7.141, 0.007, 22.638], [6.954, 1.996, 19.524], [1.89, 10.468, 24.592], [5.801, 3.134, 18.078], [7.138, 7.981, 22.82], [5.661, 6.831, 20.781], [1.674, 9.776, 20.914], [5.804, 1.26, 17.197], [0.255, 5.128, 20.518], [1.803, 8.43, 19.511], [8.908, 2.747, 19.127], [2.062, 3.123, 18.533], [3.629, 5.258, 22.628], [4.057, 0.28, 17.543], [8.894, 3.846, 23.113], [8.888, 5.22, 24.58], [1.073, 1.414, 19.114], [10.389, 0.445, 15.039], [8.896, 10.468, 24.59], [5.391, 10.468, 24.593], [5.388, 9.098, 23.12], [3.92, 5.751, 20.296], [3.638, 0.006, 22.636], [1.687, 6.548, 20.527], [0.143, 2.731, 22.831], [3.634, 6.509, 24.214], [1.891, 3.848, 23.116], [0.738, 1.249, 21.011], [0.143, 0.008, 22.632], [0.137, 7.982, 22.823], [5.395, 2.411, 24.639], [1.883, 7.661, 24.643], [8.932, 3.985, 21.009], [3.875, 2.138, 18.609], [3.714, 7.65, 19.412], [3.642, 1.261, 24.22], [1.711, 2.563, 16.634], [7.589, 7.263, 19.053], [5.413, 4.248, 20.943], [1.894, 2.41, 24.647], [5.389, 7.658, 24.642], [5.057, 9.081, 17.576], [5.297, 5.328, 18.605], [7.136, 6.511, 24.209], [6.32, 5.809, 15.696], [7.134, 5.257, 22.624], [5.756, 8.342, 19.33], [8.889, 9.099, 23.116], [0.143, 1.26, 24.22], [2.799, 4.89, 18.841], [10.289, 8.229, 18.939], [6.283, 3.85, 14.875], [7.145, 2.732, 22.826], [8.884, 7.661, 24.64], [4.777, 4.376, 13.546], [9.302, 1.301, 20.599], [1.887, 9.099, 23.117], [3.636, 7.982, 22.829], [2.254, 9.728, 18.017], [9.257, 1.46, 17.653], [1.888, 5.219, 24.59], [8.892, 2.411, 24.646], [8.7, 9.074, 20.94], [0.137, 6.513, 24.213], [9.976, 4.602, 12.114], [0.687, 0.557, 16.998], [9.988, 2.633, 14.41], [9.614, 9.766, 13.349], [8.139, 5.605, 16.912], [3.551, 1.339, 12.954], [4.302, 6.033, 16.697], [7.3, 9.755, 18.874], [7.583, 0.03, 16.702], [1.544, 3.356, 20.932], [4.621, 3.644, 16.259], [3.403, 0.584, 15.72], [7.607, 4.341, 18.814], [9.195, 6.468, 20.616], [3.196, 2.596, 14.865], [7.265, 3.399, 16.586], [4.207, 9.827, 13.975]]}, "structure_after_r2SCAN": {"cell_angstrom": [10.5, 10.5, 30.0], "elements": "O Si O O O Si Si Si Si O O Si O O O O Si O O O O O O Si O Si O O O O O Si O O O O Si O O Si O O Si O Si Si O O O Si Si Si Si O Si Si O Si O O O Si Si O O O O O O O O O O Hf O O O Hf Hf Hf O O O Hf O O O O Hf Hf Hf Hf O Hf Hf O O O O O Hf Hf O O O Hf Hf Hf O O O O O O O Hf O O O O O O O Hf O O Hf Hf Hf O O Hf O O O O Hf O O O O O O Hf O Sm Pb Pb Pb O Pb O Pb O O O O O Sm O Pb", "tags": "10011101111111000001100011010111011110101011100001010001110100000111000122221112212121111111212211222121222122221112111221121212211122112211221211111111111111111", "positions_angstrom": [[6.393, 0.489, 11.603], [4.524, 10.298, 6.017], [1.972, 4.996, 6.563], [3.283, 10.267, 10.133], [1.787, 5.364, 10.724], [2.35, 1.883, 11.949], [3.104, 3.962, 7.133], [2.081, 7.64, 13.417], [6.874, 9.893, 10.521], [1.04, 9.071, 9.848], [1.963, 8.447, 14.778], [9.923, 7.199, 19.372], [1.264, 0.703, 11.451], [7.524, 4.017, 11.018], [4.598, 0.019, 7.655], [3.506, 0.895, 5.353], [0.924, 6.164, 7.028], [7.426, 4.479, 6.41], [9.435, 8.549, 8.727], [0.883, 6.566, 13.025], [8.273, 0.043, 9.914], [1.912, 10.171, 6.958], [0.801, 6.593, 8.597], [9.848, 1.529, 6.361], [6.569, 8.94, 20.399], [7.055, 6.983, 11.386], [3.828, 8.836, 5.792], [6.1, 2.059, 13.696], [4.62, 3.964, 6.466], [1.865, 2.787, 13.203], [4.222, 4.961, 11.132], [0.144, 7.79, 9.467], [3.237, 8.404, 8.311], [8.337, 3.955, 13.597], [5.634, 6.838, 12.135], [3.41, 6.681, 13.241], [1.949, 9.807, 10.941], [7.57, 10.186, 7.61], [8.12, 6.23, 12.333], [2.565, 8.672, 6.837], [8.642, 1.282, 12.966], [9.697, 3.078, 6.767], [8.503, 4.646, 12.178], [7.412, 8.544, 11.259], [4.522, 5.714, 12.558], [2.15, 1.126, 6.236], [9.974, 0.565, 7.674], [9.91, 5.659, 6.644], [6.497, 2.114, 6.997], [2.994, 4.396, 10.229], [7.138, 0.727, 6.426], [7.063, 0.918, 13.088], [8.919, 4.444, 7.116], [8.658, 4.427, 8.734], [4.135, 9.626, 8.939], [7.297, 4.731, 9.573], [5.61, 9.36, 9.634], [0.535, 5.863, 11.599], [6.092, 4.233, 8.612], [2.209, 8.74, 12.146], [2.488, 2.455, 7.132], [8.942, 10.105, 8.492], [6.124, 3.7, 7.069], [1.508, 7.546, 6.354], [8.492, 1.073, 5.581], [7.056, 6.306, 9.902], [6.917, 10.003, 13.906], [10.223, 7.04, 10.81], [3.309, 4.565, 8.598], [6.03, 0.002, 5.481], [0.724, 1.404, 5.504], [2.686, 2.847, 10.642], [4.608, 2.003, 22.359], [6.358, 3.12, 22.641], [1.111, 4.53, 22.159], [6.351, 4.49, 24.11], [0.91, 3.399, 18.323], [8.283, -0.382, 20.072], [8.022, 4.725, 20.044], [8.11, 0.536, 23.75], [8.108, -0.72, 22.168], [7.848, 1.338, 19.084], [2.856, 9.74, 24.122], [6.608, 2.55, 17.704], [8.105, 7.254, 22.351], [6.613, 6.155, 20.386], [2.638, 9.078, 20.432], [6.67, 0.7, 16.748], [1.207, 4.444, 20.05], [2.728, 7.746, 19.032], [9.819, 2.056, 18.644], [2.868, 2.403, 18.08], [4.596, 4.53, 22.159], [4.927, -0.342, 17.07], [9.861, 3.118, 22.643], [9.854, 4.493, 24.11], [1.876, 0.653, 18.556], [10.787, 0.231, 14.483], [9.863, 9.741, 24.12], [6.358, 9.741, 24.123], [6.355, 8.371, 22.65], [4.863, 5.074, 19.96], [4.605, -0.721, 22.166], [2.615, 5.905, 20.136], [1.11, 2.003, 22.361], [4.601, 5.782, 23.744], [2.858, 3.121, 22.647], [1.66, 0.505, 20.48], [1.109, -0.719, 22.162], [1.104, 7.255, 22.354], [6.362, 1.683, 24.17], [2.85, 6.934, 24.174], [9.88, 3.297, 20.544], [4.687, 1.403, 18.186], [4.655, 6.945, 18.968], [4.609, 0.534, 23.75], [2.357, 1.966, 16.211], [8.524, 6.605, 18.611], [6.372, 3.527, 20.486], [2.86, 1.683, 24.177], [6.356, 6.931, 24.172], [5.973, 8.475, 17.179], [6.169, 4.713, 18.266], [8.103, 5.784, 23.739], [6.902, 5.622, 15.613], [8.1, 4.529, 22.155], [6.683, 7.671, 18.91], [9.856, 8.371, 22.646], [1.11, 0.532, 23.75], [3.672, 4.145, 18.572], [11.228, 7.525, 18.466], [6.654, 3.819, 14.704], [8.112, 2.004, 22.356], [9.851, 6.933, 24.171], [4.934, 4.589, 13.642], [10.202, 0.595, 20.113], [2.854, 8.371, 22.647], [4.603, 7.254, 22.36], [3.227, 9.024, 17.562], [10.048, 0.894, 17.057], [2.854, 4.491, 24.121], [9.859, 1.684, 24.177], [9.647, 8.381, 20.471], [1.104, 5.785, 23.744], [10.063, 4.586, 11.754], [1.634, -0.311, 16.161], [10.324, 2.371, 14.628], [9.572, 9.746, 12.971], [8.873, 5.199, 16.559], [3.616, 1.065, 12.574], [4.832, 5.644, 16.638], [8.225, 9.11, 18.415], [8.358, -0.631, 16.313], [2.436, 2.556, 20.422], [5.214, 3.248, 16.121], [4.092, 0.089, 15.314], [8.51, 3.664, 18.345], [10.146, 5.771, 20.151], [3.776, 2.336, 14.501], [7.832, 3.0, 16.085], [4.748, 9.565, 13.387]]}, "notes_on_the_results": {"known_limit": "Where our DFT code holds a lanthanide's 4f shell in the core, it uses pslibrary's PAW files with an added f projector. That projector was set by agreement with VASP, so a repeat in VASP isn't wholly independent. "}, "run_times": ["melt and quench of 2 cells with the learned potential PET-MAD, 64 runs (161 atoms): 2,015 to 6,331 s each on 4 vCPUs (AMD EPYC, Intel Xeon).", "r²SCAN relaxation in our DFT code, 127 runs (161 atoms): 126 to 974 s each on 16 vCPUs (AMD EPYC, Intel Xeon).", "HSE06 single point in our DFT code, 4 runs (161 atoms): 677 to 1,255 s each on 16 vCPUs (AMD EPYC, Intel Xeon)."]}